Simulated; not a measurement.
{"formula": "Y3Mn2Sb3O14", "space_group": "R-3m", "property": "surface energy and band edges", "of": {"face": "(1 1 -2 0)", "terminations": ["2 O, with 2 O at 0.20 Å and Y2Sb2 at 0.36 Å beneath it as cut", "YMn2SbO6, with 2 O at 1.49 Å beneath it as cut"]}, "method": {"name": "r²SCAN+U (U = 1.7 eV on Mn) on a slab", "program": "dft"}, "notes": ["The cut breaks 8.1 Y–O (2.29 to 2.43 Å), 5.4 Mn–O (2.17 to 2.57 Å) and 5.4 Sb–O (1.99 Å) bonds per nm², for the two new faces together.", "The slab's two sides differ, so its energy and stress are their means, and any pair of numbers is in the order of the terminations.", "With a U, the d or f electrons at a face may have several states, and no other was sought.", "The slab is bare and stoichiometric. A learned potential (PET-OMat) chose its cut.", "The values leave out spin–orbit coupling.", "The remaining notes are on the crystal's structure and ground state.", "In our tests on oxides of divalent Mn or Ni, the gap in r²SCAN with a U was mostly too narrow, by up to 1.8 eV.", "r²SCAN+U can choose the wrong magnetic order, or give one to a crystal that really has none."], "caution": "Some of these results are doubtful; see the notes after them.", "values": {"mean_surface_energy_J_per_m2": null, "ionisation_energy_eV": null, "electron_affinity_eV": null}, "structure": {"cell": {"a": 7.39, "c": 17.309}, "sites": [["Y", "9d", 0.5, 0, 0.5], ["Mn", "3a", 0, 0, 0], ["Mn", "3b", 0, 0, 0.5], ["Sb", "9e", 0.5, 0, 0], ["O", "6c", 0, 0, 0.1185], ["O", "18h", 0.1343, 0.8657, 0.6863], ["O", "18h", 0.1521, 0.8479, 0.4449]], "relaxed_in": "r²SCAN+U (U = 1.7 eV on Mn)", "starting_structure": "a calculated one from the Materials Project", "slab": {"atoms": 110, "thickness_A": 18.5, "surface_cell": {"a": 7.18, "b": 10.3, "gamma": 92.4}}}, "ground_state": {"method": "r²SCAN+U", "program": "dft", "energy_above_hull_meV_per_atom": 0, "magnetic_order": "ferrimagnetic", "kind_of_order_is_decided_in_this_method": false}, "notes_on_the_results": {"notes": ["As cut, the slab has an electric field inside, from a polar cut or from charge that passes between its sides, and it wasn't relaxed. Another termination of this face needn't have one. Such a field tilts a slab's levels, and makes its energy depend on its thickness. So its figures are unreliable, and none is given as a value.", "The remaining notes are on the crystal's structure and ground state.", "The magnetic order is undecided, since the lowest states are too close to rank with confidence."], "on_the_method": {"known_error": "None applies, since it gives no value."}}, "run_times": {"this_property": ["The learned potential PET-OMat, first guess at the structure, which DFT may not use (22 atoms): 12 s on 4 vCPUs (Intel Xeon).", "The learned potential PET-OMat, screening and relaxations of candidate slabs, 5 runs: from 69 s (at most 96 atoms, 1 face) to 7.7 min (at most 96 atoms, 8 faces) on 16 vCPUs, summing to 18 min.", "r²SCAN+U single point, 30 runs (spin-polarised): from 21 s (22 atoms, 42 k-points) to 30 min (132 atoms, 40 k-points, cell with vacuum) on 16 vCPUs, summing to 3.7 h.", "r²SCAN+U single point (132 atoms, 40 k-points, spin-polarised, cell with vacuum): 17 min on 32 vCPUs (Intel Xeon).", "r²SCAN+U single point, 2 runs (22 atoms, spin-polarised): 47 s (45 k-points) and 62 s (42 k-points) on 4 vCPUs (Intel Xeon).", "r²SCAN+U relaxation in a fixed cell, 10 runs (spin-polarised, cell with vacuum): from 97 s (66 atoms, 6 k-points, 8 steps) to 27 min (110 atoms, 24 k-points, 11 steps) on 16 vCPUs, summing to 83 min.", "r²SCAN+U single point with band energies, 4 runs (spin-polarised, cell with vacuum): from 9.2 min (110 atoms, 12 k-points, bands at 14 k-points) to 32 min (132 atoms, 40 k-points, bands at 14 k-points) on 16 vCPUs (Intel Xeon), summing to 69 min.", "r²SCAN+U single point with band energies (22 atoms, 3×3×3 k-mesh, bands at 1 k-point, spin-polarised): 18 s on 4 vCPUs (Intel Xeon).", "HSE06 single point, 4 runs (spin-polarised): from 55 s (22 atoms, 3×3×3 k-mesh) to 29 min (88 atoms, 6 k-points, cell with vacuum) on 16 vCPUs (Intel Xeon), summing to 55 min.", "Together these used 129 vCPU-hours.", "These runs were for 7 cuts of its faces together."]}}